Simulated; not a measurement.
{"formula": "SrPdGa3", "space_group": "Cmcm", "property": "Seebeck coefficient against doping and temperature", "of": {"carriers": "holes"}, "method": {"name": "Boltzmann equation at a constant relaxation time, on HSE06's bands with spin–orbit coupling, as our own script fitted them to its levels and r²SCAN's", "program": "The DFT code and BoltzTraP2 26.3.1", "known_error": "In our tests on five undoped semimetals at 300 K, it had the wrong sign in two, and missed the measured coefficients by 8 to 79 μV/K, while it gave another, Fe₂VAl, a false gap of about 1 eV. In later tests with the DFT code on ScAs and WSi₂, whose bands overlap by over 1 eV, it had the right signs, and missed their small coefficients by up to 7 μV/K. Our only test on a doped crystal whose bands overlap by over 0.1 eV in r²SCAN was Cu₃SbSe₄, which is really a semiconductor, and there it missed measured coefficients by up to 370 μV/K."}, "notes": ["Each mass is that of one parabolic band with as many holes and the same conductivity or Seebeck coefficient. Those are of the holes alone, and count the undoped crystal's own among them.", "The values without an axis are for grains of all orientations side by side.", "While one sign of carrier conducts, the coefficient depends on how the relaxation time changes with energy, and not on its length. The second set of values has scattering in proportion to the density of states, which in doped crystals missed measurements by more, nearly always falling short, and sometimes had the wrong sign. Among undoped semimetals it had the measured sign in CoSi, NbP, NbAs, TaAs and ScAs, but on r²SCAN's bands not in Fe₂VAl.", "Doping only moves the Fermi level in the static crystal's bands, which is crude at 10²¹ per cm³. Phonon drag and polarons are left out, and whether the crystal can be so doped or so heated isn't calculated."], "caution": "Some of these results are doubtful; see the notes after them.", "structure": {"cell": {"a": 6.431, "b": 10.451, "c": 5.991}, "sites": [["Sr", "4c", 0, 0.2351, 0.25], ["Pd", "4c", 0, 0.9011, 0.25], ["Ga", "4c", 0, 0.6599, 0.25], ["Ga", "8e", 0.2804, 0, 0]], "relaxed_in": "r²SCAN", "starting_structure": "a calculated one from the Materials Project"}, "values": {"seebeck_coefficient_microvolt_per_K": null}, "ground_state": {"method": "r²SCAN", "program": "dft", "energy_above_hull_meV_per_atom": 0, "magnetic_order": "none"}, "notes_on_the_results": {"notes": ["The interpolation misses further points by about 24 meV, which is more than our check allows. So the figures are only a guide, and aren't counted as this crystal's values.", "The bands are r²SCAN's, corrected by a fit to HSE06's own levels at 50 k-points. Near the edges the fit misses a point that is left out of it by about 14 meV, on average.", "The bands have an overlap of 2.14 eV, against an overlap of 1.92 eV in r²SCAN with spin–orbit coupling. A narrow gap or an overlap can change much with the method, and these results with it. HSE06 was made self-consistent on a thin k-mesh, which can widen a narrow gap by about 0.05 eV.", "Within 0.3 eV of their top, the valence bands have maxima at the zone-boundary point k = (0.5, 0.5, 0.5) (2 valleys). Here k is in the reciprocal axes of the conventional cell. Valleys with a barrier of under 15 meV between them count as one.", "BoltzTraP2 interpolated the bands from 787 k-points that symmetry leaves distinct, and misses further points in and around the overlap by about 24 meV.", "If the real crystal has a gap, even HSE06 may leave it too narrow or closed, since the structure was relaxed without one, which can move the bonds that set it.", "The undoped crystal's own electrons and holes change the coefficient by 10 μV/K or more up to 10²¹ per cm³ at 300 K, up to 10²¹ at 600 K and up to 10²¹ at 900 K, and the second set's often at heavier doping and lower temperature too. Those values, of which some even have their sign reversed, hang on the overlap, and on giving electrons and holes the same relaxation time.", "The undoped values hang on the overlap, and the coefficient above all on the assumption that electrons and holes have the same relaxation time.", "No doping that was calculated gives the coefficient the carriers' own sign, so they have no power factor."]}, "run_times": {"this_property": ["r²SCAN+SOC single point with band energies, 13 runs (10 atoms, 256 k-points): from 19 s (bands at 8 k-points) to 96 s (bands at 85 k-points) on 16 vCPUs (AMD EPYC), summing to 9.6 min.", "Gaussian-process model of a hybrid's correction to the bands, 4 runs: 1 to 2 s each on 4 vCPUs (Intel Xeon), summing to 5 s.", "HSE06+SOC single point with band energies, 3 runs (10 atoms, 3×3×3 k-mesh, light settings): from 7.5 min (bands at 12 k-points) to 10 min (bands at 18 k-points) on 16 vCPUs (AMD EPYC), summing to 26 min.", "BoltzTraP2, band interpolation and Boltzmann transport (10 atoms, 10 bands, 787 irreducible k-points): 18 s on 4 vCPUs (Intel Xeon).", "BoltzTraP2, band interpolation and search for valleys (10 atoms, 10 bands, 787 irreducible k-points): 16 s on 4 vCPUs (Intel Xeon).", "Together these used 9.6 vCPU-hours."]}}